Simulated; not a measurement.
{"material": "amorphous Zr₀.₈Ga₀.₂O₁.₉ on 4H-SiC", "family": "amorphous insulators on GaN and silicon carbide", "design": {"channel": "4H-SiC", "host": "Zr", "guest": "Ga", "share": 0.2, "nitrogen": 0}, "what": "one periodic stack of amorphous Zr₀.₈Ga₀.₂O₁.₉ and 4H-SiC(0001), with two interfaces", "formula": "Ga6Zr24C120H24O69Si120", "method": "Quenched from the melt with the learned potential PET-MAD, and partly relaxed in r²SCAN with the channel's inner planes held. The barriers use this stack's line-up, HSE06 edges for the channel, and dielectric-dependent PBE0 edges for the vibrating glass. The channel is two mirrored halves, whose backs are capped with hydrogen and face each other across a gap.", "check_against_measurements": {"summary": "Barriers for holes were compared with 18 photoemission values from three groups, mostly of simple oxides on GaN. A change of insulator within one group's values was 0.63 eV off, against 1.03 eV for predicting no change, but among the metal oxides alone it was hardly better than predicting no change. Barriers for electrons failed the same check (1.6 eV off, no better than no change), and oxynitrides, the interface's own dipole and the other properties are unchecked.", "properties": {"barrier for holes": {"bar": "missed, with an error in a change of 0.63 eV, where 0.5 was allowed and predicting no change gives 1.03", "least_change_taken_as_resolved": "0.65 eV"}}, "failed": {"barrier for electrons": "an error in a change of 1.63 eV, against a bar of 0.50 and 1.60 for predicting no change"}}, "known_limit": "Against 12 measured cases on GaN and SiC, ten of this method's conduction edges were within about 0.8 eV, as often high as low. MgO's was about 3 eV too low, and that of an oxide of Al and Ti 1.5 eV too high. So a change in the barrier for electrons between insulators was no better than predicting none.", "caveats": ["By our own rule, a cell is partly crystallised if its cations' strongest Bragg peak is over half a perfect crystal's. Glassy ones have 0.15 to 0.4 of it, and some lie between.", "The hybrid's gaps of these glasses can miss those of real films by about 2 eV either way. Silica's is 9.9 eV against a measured 8.9 (Afanas'ev and Stesmans, 2000), and MgO's barriers on GaN are 2.3 eV for holes and 0.1 for electrons, against a measured 1.2 and 2.8 (Supardan and colleagues, 2019)."], "quench_ps": 13.8, "partly_crystallised": false, "strongest_bragg_peak_of_the_cations": 0.327, "barriers_ev": {"electrons": 0.385, "holes": 2.011}, "r2scan_gap_at_one_k_point_ev": 3.069, "largest_force_left_ev_angstrom": 0.117, "structure_from_learned_potential": {"lattice_angstrom": [[9.228, 5.328, 0.0], [-9.228, 5.328, 0.0], [0.0, 0.0, 43.298]], "sites_fractional": [["Si", 0.0038, 0.5032, 0.6323], ["Si", 0.1667, 0.8354, 0.6332], ["Si", 0.9983, 0.9999, 0.6311], ["Si", 0.1662, 0.3338, 0.6325], ["Si", 0.3328, 0.6644, 0.6332], ["Si", 0.3338, 0.1675, 0.6324], ["Si", 0.496, 0.4982, 0.6344], ["Si", 0.6632, 0.8386, 0.6363], ["Si", 0.5002, 0.0033, 0.6342], ["Si", 0.667, 0.3342, 0.6321], ["Si", 0.833, 0.6658, 0.6329], ["Si", 0.8337, 0.1696, 0.6326], ["C", 0.1688, 0.6697, 0.6185], ["C", 0.3333, 0.0004, 0.6187], ["C", 0.1661, 0.1671, 0.6182], ["C", 0.3322, 0.4994, 0.6182], ["C", 0.4979, 0.8344, 0.6196], ["C", 0.5007, 0.3351, 0.6183], ["C", 0.6651, 0.6691, 0.621], ["C", 0.831, 0.0005, 0.6188], ["C", 0.6665, 0.1675, 0.6184], ["C", 0.8344, 0.5007, 0.6182], ["C", 0.9993, 0.8332, 0.6183], ["C", 0.0008, 0.3352, 0.6181], ["Si", 0.1674, 0.6674, 0.5749], ["Si", 0.3335, 0.9998, 0.575], ["Si", 0.1667, 0.1669, 0.5746], ["Si", 0.3332, 0.4999, 0.5748], ["Si", 0.4997, 0.8335, 0.5755], ["Si", 0.5002, 0.3339, 0.5749], ["Si", 0.6661, 0.6674, 0.576], ["Si", 0.8322, 0.9995, 0.575], ["Si", 0.6664, 0.1665, 0.5748], ["Si", 0.8334, 0.5, 0.5747], ["Si", 0.9999, 0.8331, 0.5747], ["Si", 0.0001, 0.3337, 0.5747], ["C", 0.1667, 0.5, 0.5604], ["C", 0.3333, 0.8333, 0.5604], ["C", 0.1667, 1.0, 0.5604], ["C", 0.3333, 0.3333, 0.5604], ["C", 0.5, 0.6667, 0.5604], ["C", 0.5, 0.1667, 0.5604], ["C", 0.6667, 0.5, 0.5604], ["C", 0.8333, 0.8333, 0.5604], ["C", 0.6667, 1.0, 0.5604], ["C", 0.8333, 0.3333, 0.5604], ["C", 0.0, 0.6667, 0.5604], ["C", 0.0, 0.1667, 0.5604], ["Si", 0.1667, 0.5, 0.5166], ["Si", 0.3333, 0.8333, 0.5166], ["Si", 0.1667, 1.0, 0.5166], ["Si", 0.3333, 0.3333, 0.5166], ["Si", 0.5, 0.6667, 0.5166], ["Si", 0.5, 0.1667, 0.5166], ["Si", 0.6667, 0.5, 0.5166], ["Si", 0.8333, 0.8333, 0.5166], ["Si", 0.6667, 1.0, 0.5166], ["Si", 0.8333, 0.3333, 0.5166], ["Si", 0.0, 0.6667, 0.5166], ["Si", 0.0, 0.1667, 0.5166], ["C", 0.1667, 0.6667, 0.5021], ["C", 0.3333, 0.0, 0.5021], ["C", 0.1667, 0.1667, 0.5021], ["C", 0.3333, 0.5, 0.5021], ["C", 0.5, 0.8333, 0.5021], ["C", 0.5, 0.3333, 0.5021], ["C", 0.6667, 0.6667, 0.5021], ["C", 0.8333, 0.0, 0.5021], ["C", 0.6667, 0.1667, 0.5021], ["C", 0.8333, 0.5, 0.5021], ["C", 0.0, 0.8333, 0.5021], ["C", 0.0, 0.3333, 0.5021], ["Si", 0.1667, 0.6667, 0.4585], ["Si", 0.3333, 0.0, 0.4585], ["Si", 0.1667, 0.1667, 0.4585], ["Si", 0.3333, 0.5, 0.4585], ["Si", 0.5, 0.8333, 0.4585], ["Si", 0.5, 0.3333, 0.4585], ["Si", 0.6667, 0.6667, 0.4585], ["Si", 0.8333, 0.0, 0.4585], ["Si", 0.6667, 0.1667, 0.4585], ["Si", 0.8333, 0.5, 0.4585], ["Si", 0.0, 0.8333, 0.4585], ["Si", 0.0, 0.3333, 0.4585], ["C", 1.0, 0.5, 0.4441], ["C", 0.1667, 0.8333, 0.4441], ["C", 0.0, 0.0, 0.4441], ["C", 0.1667, 0.3333, 0.4441], ["C", 0.3333, 0.6667, 0.4441], ["C", 0.3333, 0.1667, 0.4441], ["C", 0.5, 0.5, 0.4441], ["C", 0.6667, 0.8333, 0.4441], ["C", 0.5, 1.0, 0.4441], ["C", 0.6667, 0.3333, 0.4441], ["C", 0.8333, 0.6667, 0.4441], ["C", 0.8333, 0.1667, 0.4441], ["Si", 1.0, 0.5, 0.4003], ["Si", 0.1667, 0.8333, 0.4003], ["Si", 0.0, 0.0, 0.4003], ["Si", 0.1667, 0.3333, 0.4003], ["Si", 0.3333, 0.6667, 0.4003], ["Si", 0.3333, 0.1667, 0.4003], ["Si", 0.5, 0.5, 0.4003], ["Si", 0.6667, 0.8333, 0.4003], ["Si", 0.5, 1.0, 0.4003], ["Si", 0.6667, 0.3333, 0.4003], ["Si", 0.8333, 0.6667, 0.4003], ["Si", 0.8333, 0.1667, 0.4003], ["C", 0.1667, 0.6667, 0.3857], ["C", 0.3333, 0.0, 0.3857], ["C", 0.1667, 0.1667, 0.3857], ["C", 0.3333, 0.5, 0.3857], ["C", 0.5, 0.8333, 0.3857], ["C", 0.5, 0.3333, 0.3857], ["C", 0.6667, 0.6667, 0.3857], ["C", 0.8333, 0.0, 0.3857], ["C", 0.6667, 0.1667, 0.3857], ["C", 0.8333, 0.5, 0.3857], ["C", 0.0, 0.8333, 0.3857], ["C", 0.0, 0.3333, 0.3857], ["H", 0.1667, 0.6667, 0.361], ["H", 0.3333, 0.0, 0.361], ["H", 0.1667, 0.1667, 0.361], ["H", 0.3333, 0.5, 0.361], ["H", 0.5, 0.8333, 0.361], ["H", 0.5, 0.3333, 0.361], ["H", 0.6667, 0.6667, 0.361], ["H", 0.8333, 0.0, 0.361], ["H", 0.6667, 0.1667, 0.361], ["H", 0.8333, 0.5, 0.361], ["H", 0.0, 0.8333, 0.361], ["H", 0.0, 0.3333, 0.361], ["Si", 0.0059, 0.507, 0.9984], ["Si", 0.1657, 0.8368, 0.0008], ["Si", 0.9986, 0.0053, 0.9988], ["Si", 0.1679, 0.3346, 0.9994], ["Si", 0.3346, 0.6695, 0.9999], ["Si", 0.3339, 0.1665, 0.0016], ["Si", 0.4993, 0.5, 0.0009], ["Si", 0.6653, 0.8338, 0.9991], ["Si", 0.5021, 0.0033, 0.0001], ["Si", 0.6707, 0.3377, 0.9987], ["Si", 0.8342, 0.6711, 0.0006], ["Si", 0.8348, 0.1739, 0.9986], ["C", 0.1688, 0.6705, 0.0141], ["C", 0.3345, 0.0012, 0.0151], ["C", 0.167, 0.1685, 0.0144], ["C", 0.3327, 0.5015, 0.0145], ["C", 0.5003, 0.8354, 0.0141], ["C", 0.5022, 0.3346, 0.0141], ["C", 0.6657, 0.6677, 0.0146], ["C", 0.8315, 0.0035, 0.0132], ["C", 0.6683, 0.1704, 0.0138], ["C", 0.8372, 0.5038, 0.0136], ["C", 0.0002, 0.8388, 0.0143], ["C", 0.0025, 0.3378, 0.0135], ["Si", 0.1669, 0.667, 0.058], ["Si", 0.3336, 0.0, 0.0585], ["Si", 0.1663, 0.1668, 0.0581], ["Si", 0.3329, 0.5002, 0.0582], ["Si", 0.5001, 0.8336, 0.0579], ["Si", 0.5008, 0.3337, 0.0581], ["Si", 0.6664, 0.6669, 0.0582], ["Si", 0.8328, 0.0007, 0.0574], ["Si", 0.6672, 0.1673, 0.0577], ["Si", 0.8342, 0.5004, 0.0577], ["Si", 1.0, 0.8347, 0.058], ["Si", 0.0004, 0.3341, 0.0576], ["C", 0.1667, 0.5, 0.0726], ["C", 0.3333, 0.8333, 0.0726], ["C", 0.1667, 1.0, 0.0726], ["C", 0.3333, 0.3333, 0.0726], ["C", 0.5, 0.6667, 0.0726], ["C", 0.5, 0.1667, 0.0726], ["C", 0.6667, 0.5, 0.0726], ["C", 0.8333, 0.8333, 0.0726], ["C", 0.6667, 1.0, 0.0726], ["C", 0.8333, 0.3333, 0.0726], ["C", 0.0, 0.6667, 0.0726], ["C", 0.0, 0.1667, 0.0726], ["Si", 0.1667, 0.5, 0.1163], ["Si", 0.3333, 0.8333, 0.1163], ["Si", 0.1667, 1.0, 0.1163], ["Si", 0.3333, 0.3333, 0.1163], ["Si", 0.5, 0.6667, 0.1163], ["Si", 0.5, 0.1667, 0.1163], ["Si", 0.6667, 0.5, 0.1163], ["Si", 0.8333, 0.8333, 0.1163], ["Si", 0.6667, 1.0, 0.1163], ["Si", 0.8333, 0.3333, 0.1163], ["Si", 0.0, 0.6667, 0.1163], ["Si", 0.0, 0.1667, 0.1163], ["C", 0.1667, 0.6667, 0.1309], ["C", 0.3333, 0.0, 0.1309], ["C", 0.1667, 0.1667, 0.1309], ["C", 0.3333, 0.5, 0.1309], ["C", 0.5, 0.8333, 0.1309], ["C", 0.5, 0.3333, 0.1309], ["C", 0.6667, 0.6667, 0.1309], ["C", 0.8333, 0.0, 0.1309], ["C", 0.6667, 0.1667, 0.1309], ["C", 0.8333, 0.5, 0.1309], ["C", 0.0, 0.8333, 0.1309], ["C", 0.0, 0.3333, 0.1309], ["Si", 0.1667, 0.6667, 0.1745], ["Si", 0.3333, 0.0, 0.1745], ["Si", 0.1667, 0.1667, 0.1745], ["Si", 0.3333, 0.5, 0.1745], ["Si", 0.5, 0.8333, 0.1745], ["Si", 0.5, 0.3333, 0.1745], ["Si", 0.6667, 0.6667, 0.1745], ["Si", 0.8333, 0.0, 0.1745], ["Si", 0.6667, 0.1667, 0.1745], ["Si", 0.8333, 0.5, 0.1745], ["Si", 0.0, 0.8333, 0.1745], ["Si", 0.0, 0.3333, 0.1745], ["C", 1.0, 0.5, 0.1889], ["C", 0.1667, 0.8333, 0.1889], ["C", 0.0, 0.0, 0.1889], ["C", 0.1667, 0.3333, 0.1889], ["C", 0.3333, 0.6667, 0.1889], ["C", 0.3333, 0.1667, 0.1889], ["C", 0.5, 0.5, 0.1889], ["C", 0.6667, 0.8333, 0.1889], ["C", 0.5, 1.0, 0.1889], ["C", 0.6667, 0.3333, 0.1889], ["C", 0.8333, 0.6667, 0.1889], ["C", 0.8333, 0.1667, 0.1889], ["Si", 1.0, 0.5, 0.2326], ["Si", 0.1667, 0.8333, 0.2326], ["Si", 0.0, 0.0, 0.2326], ["Si", 0.1667, 0.3333, 0.2326], ["Si", 0.3333, 0.6667, 0.2326], ["Si", 0.3333, 0.1667, 0.2326], ["Si", 0.5, 0.5, 0.2326], ["Si", 0.6667, 0.8333, 0.2326], ["Si", 0.5, 1.0, 0.2326], ["Si", 0.6667, 0.3333, 0.2326], ["Si", 0.8333, 0.6667, 0.2326], ["Si", 0.8333, 0.1667, 0.2326], ["C", 0.1667, 0.6667, 0.2472], ["C", 0.3333, 0.0, 0.2472], ["C", 0.1667, 0.1667, 0.2472], ["C", 0.3333, 0.5, 0.2472], ["C", 0.5, 0.8333, 0.2472], ["C", 0.5, 0.3333, 0.2472], ["C", 0.6667, 0.6667, 0.2472], ["C", 0.8333, 0.0, 0.2472], ["C", 0.6667, 0.1667, 0.2472], ["C", 0.8333, 0.5, 0.2472], ["C", 0.0, 0.8333, 0.2472], ["C", 0.0, 0.3333, 0.2472], ["H", 0.1667, 0.6667, 0.2719], ["H", 0.3333, 0.0, 0.2719], ["H", 0.1667, 0.1667, 0.2719], ["H", 0.3333, 0.5, 0.2719], ["H", 0.5, 0.8333, 0.2719], ["H", 0.5, 0.3333, 0.2719], ["H", 0.6667, 0.6667, 0.2719], ["H", 0.8333, 0.0, 0.2719], ["H", 0.6667, 0.1667, 0.2719], ["H", 0.8333, 0.5, 0.2719], ["H", 0.0, 0.8333, 0.2719], ["H", 0.0, 0.3333, 0.2719], ["Zr", 0.4798, 0.4216, 0.8154], ["O", 0.1682, 0.844, 0.9629], ["Zr", 0.1922, 0.5786, 0.9225], ["O", 0.8775, 0.5627, 0.9086], ["O", 0.0131, 0.5129, 0.6702], ["O", 0.2126, 0.9256, 0.8547], ["Zr", 0.4097, 0.9772, 0.7668], ["O", 0.3841, 0.3267, 0.726], ["O", 0.5043, 0.0448, 0.8699], ["O", 0.7602, 0.0078, 0.8247], ["O", 0.0159, 0.675, 0.7203], ["O", 0.3232, 0.6473, 0.6715], ["O", 0.0226, 0.3751, 0.9118], ["O", 0.2995, 0.8021, 0.9091], ["O", 0.3532, 0.5294, 0.9134], ["Zr", 0.8465, 0.4795, 0.7003], ["O", 0.3039, 0.2914, 0.7904], ["O", 0.4962, 0.6229, 0.7305], ["O", 0.8936, 0.3719, 0.7309], ["O", 0.3402, 0.1681, 0.6696], ["Zr", 0.7054, 0.3141, 0.7651], ["O", 0.3332, 0.1597, 0.9632], ["O", 0.9964, 0.9978, 0.6698], ["O", 0.9921, 0.0227, 0.9612], ["O", 0.7582, 0.8235, 0.7809], ["Zr", 0.7097, 0.0675, 0.8667], ["O", 0.0354, 0.0114, 0.7296], ["Ga", 0.5112, 0.6598, 0.9414], ["O", 0.8056, 0.0383, 0.9012], ["O", 0.4068, 0.2143, 0.8382], ["Ga", 0.1437, 0.0354, 0.8809], ["O", 0.1711, 0.3257, 0.961], ["O", 0.6534, 0.8608, 0.6735], ["O", 0.9568, 0.2479, 0.8499], ["O", 0.8355, 0.6822, 0.9634], ["O", 0.1302, 0.2859, 0.731], ["Zr", 0.5761, 0.8303, 0.8049], ["O", 0.8712, 0.3357, 0.7885], ["Zr", 0.9886, 0.1562, 0.6973], ["O", 0.1937, 0.6084, 0.8698], ["O", 0.4849, 0.4922, 0.9628], ["O", 0.7229, 0.2638, 0.8894], ["O", 0.2221, 0.9958, 0.7837], ["O", 0.5391, 0.1594, 0.7877], ["O", 0.8459, 0.662, 0.6709], ["O", 0.809, 0.0475, 0.7254], ["O", 0.8443, 0.1749, 0.6704], ["O", 0.5041, 0.386, 0.9074], ["Zr", 0.8407, 0.7197, 0.9194], ["O", 0.9995, 0.1436, 0.7803], ["O", 0.6531, 0.8198, 0.9614], ["Zr", 0.3245, 0.302, 0.9326], ["O", 0.1514, 0.2037, 0.9031], ["O", 0.3321, 0.0716, 0.7321], ["Zr", 0.4856, 0.2304, 0.7037], ["O", 0.5176, 0.6182, 0.7968], ["Zr", 0.8359, 0.3792, 0.9284], ["Zr", 0.5965, 0.9605, 0.7086], ["O", 0.159, 0.3259, 0.6708], ["Ga", 0.8725, 0.9732, 0.7563], ["O", 0.9984, 0.8951, 0.9027], ["Ga", 0.2415, 0.0556, 0.8228], ["Zr", 0.2076, 0.6972, 0.7026], ["Ga", 0.5074, 0.5332, 0.8812], ["O", 0.4963, 0.0069, 0.962], ["Zr", 0.1535, 0.4308, 0.8473], ["O", 0.3797, 0.8524, 0.7235], ["O", 0.3605, 0.4658, 0.8512], ["Zr", 0.6475, 0.6236, 0.756], ["O", 0.8468, 0.1979, 0.9603], ["O", 0.1581, 0.8315, 0.6714], ["O", 0.539, 0.8358, 0.8545], ["O", 0.3796, 0.8494, 0.8091], ["O", 0.5097, 0.0194, 0.6719], ["O", 0.6099, 0.4659, 0.8547], ["Zr", 0.9707, 0.1522, 0.9299], ["O", 0.3322, 0.115, 0.9039], ["Zr", 0.53, 0.2553, 0.8761], ["Zr", 0.9795, 0.8296, 0.7015], ["O", 0.6014, 0.1471, 0.728], ["Zr", 0.3308, 0.9684, 0.936], ["Zr", 0.2267, 0.1639, 0.7541], ["Zr", 0.0486, 0.3784, 0.7642], ["O", 0.6727, 0.3385, 0.6704], ["O", 0.0225, 0.5186, 0.96], ["O", 0.0943, 0.0801, 0.841], ["O", 0.339, 0.6652, 0.9614], ["O", 0.5735, 0.922, 0.7642], ["O", 0.1959, 0.5438, 0.7309], ["Ga", 0.9594, 0.1166, 0.8222], ["O", 0.1584, 0.4679, 0.8034], ["O", 0.6862, 0.3442, 0.9611], ["O", 0.6373, 0.6844, 0.9061], ["Zr", 0.3433, 0.8334, 0.8574], ["O", 0.8076, 0.7554, 0.727], ["Zr", 0.3341, 0.472, 0.7064], ["O", 0.6459, 0.4617, 0.7846], ["O", 0.6706, 0.4335, 0.7273], ["O", 0.4732, 0.4842, 0.6716]]}, "structure_after_r2scan": {"lattice_angstrom": [[9.228, 5.328, 0.0], [-9.228, 5.328, 0.0], [0.0, 0.0, 43.298]], "sites_fractional": [["Si", 0.0, 0.5015, 0.634], ["Si", 0.1676, 0.8342, 0.6328], ["Si", 0.999, 0.9983, 0.6307], ["Si", 0.1653, 0.3317, 0.6325], ["Si", 0.3327, 0.6618, 0.6326], ["Si", 0.3335, 0.1658, 0.632], ["Si", 0.496, 0.4964, 0.634], ["Si", 0.6634, 0.8362, 0.6357], ["Si", 0.5001, 0.0025, 0.6341], ["Si", 0.6673, 0.3348, 0.6331], ["Si", 0.8343, 0.6665, 0.632], ["Si", 0.8333, 0.1678, 0.6327], ["C", 0.1671, 0.6666, 0.619], ["C", 0.3336, 0.9992, 0.6184], ["C", 0.166, 0.1659, 0.6181], ["C", 0.3318, 0.4971, 0.618], ["C", 0.498, 0.8334, 0.6196], ["C", 0.5008, 0.3336, 0.6184], ["C", 0.6652, 0.6677, 0.6207], ["C", 0.8315, 0.9993, 0.6187], ["C", 0.6668, 0.1675, 0.6189], ["C", 0.8336, 0.4998, 0.6184], ["C", 0.0006, 0.833, 0.6178], ["C", 0.9999, 0.3349, 0.6189], ["Si", 0.1667, 0.6665, 0.5751], ["Si", 0.3336, 0.9994, 0.5749], ["Si", 0.1667, 0.1668, 0.5745], ["Si", 0.3329, 0.4992, 0.5747], ["Si", 0.4997, 0.8335, 0.5754], ["Si", 0.5004, 0.3336, 0.5749], ["Si", 0.666, 0.667, 0.5758], ["Si", 0.8323, 0.9994, 0.575], ["Si", 0.6665, 0.1668, 0.5751], ["Si", 0.8333, 0.4995, 0.5749], ["Si", 0.0003, 0.8332, 0.5744], ["Si", 0.0, 0.3339, 0.575], ["C", 0.1667, 0.5, 0.5604], ["C", 0.3333, 0.8333, 0.5604], ["C", 0.1667, 1.0, 0.5604], ["C", 0.3333, 0.3333, 0.5604], ["C", 0.5, 0.6667, 0.5604], ["C", 0.5, 0.1667, 0.5604], ["C", 0.6667, 0.5, 0.5604], ["C", 0.8333, 0.8333, 0.5604], ["C", 0.6667, 1.0, 0.5604], ["C", 0.8333, 0.3333, 0.5604], ["C", 0.0, 0.6667, 0.5604], ["C", 0.0, 0.1667, 0.5604], ["Si", 0.1667, 0.5, 0.5166], ["Si", 0.3333, 0.8333, 0.5166], ["Si", 0.1667, 1.0, 0.5166], ["Si", 0.3333, 0.3333, 0.5166], ["Si", 0.5, 0.6667, 0.5166], ["Si", 0.5, 0.1667, 0.5166], ["Si", 0.6667, 0.5, 0.5166], ["Si", 0.8333, 0.8333, 0.5166], ["Si", 0.6667, 1.0, 0.5166], ["Si", 0.8333, 0.3333, 0.5166], ["Si", 0.0, 0.6667, 0.5166], ["Si", 0.0, 0.1667, 0.5166], ["C", 0.1667, 0.6667, 0.5021], ["C", 0.3333, 0.0, 0.5021], ["C", 0.1667, 0.1667, 0.5021], ["C", 0.3333, 0.5, 0.5021], ["C", 0.5, 0.8333, 0.5021], ["C", 0.5, 0.3333, 0.5021], ["C", 0.6667, 0.6667, 0.5021], ["C", 0.8333, 0.0, 0.5021], ["C", 0.6667, 0.1667, 0.5021], ["C", 0.8333, 0.5, 0.5021], ["C", 0.0, 0.8333, 0.5021], ["C", 0.0, 0.3333, 0.5021], ["Si", 0.1667, 0.6667, 0.4585], ["Si", 0.3333, 0.0, 0.4585], ["Si", 0.1667, 0.1667, 0.4585], ["Si", 0.3333, 0.5, 0.4585], ["Si", 0.5, 0.8333, 0.4585], ["Si", 0.5, 0.3333, 0.4585], ["Si", 0.6667, 0.6667, 0.4585], ["Si", 0.8333, 0.0, 0.4585], ["Si", 0.6667, 0.1667, 0.4585], ["Si", 0.8333, 0.5, 0.4585], ["Si", 0.0, 0.8333, 0.4585], ["Si", 0.0, 0.3333, 0.4585], ["C", 1.0, 0.5, 0.4441], ["C", 0.1667, 0.8333, 0.4441], ["C", 0.0, 0.0, 0.4441], ["C", 0.1667, 0.3333, 0.4441], ["C", 0.3333, 0.6667, 0.4441], ["C", 0.3333, 0.1667, 0.4441], ["C", 0.5, 0.5, 0.4441], ["C", 0.6667, 0.8333, 0.4441], ["C", 0.5, 1.0, 0.4441], ["C", 0.6667, 0.3333, 0.4441], ["C", 0.8333, 0.6667, 0.4441], ["C", 0.8333, 0.1667, 0.4441], ["Si", 1.0, 0.5, 0.4003], ["Si", 0.1667, 0.8333, 0.4003], ["Si", 0.0, 0.0, 0.4003], ["Si", 0.1667, 0.3333, 0.4003], ["Si", 0.3333, 0.6667, 0.4003], ["Si", 0.3333, 0.1667, 0.4003], ["Si", 0.5, 0.5, 0.4003], ["Si", 0.6667, 0.8333, 0.4003], ["Si", 0.5, 1.0, 0.4003], ["Si", 0.6667, 0.3333, 0.4003], ["Si", 0.8333, 0.6667, 0.4003], ["Si", 0.8333, 0.1667, 0.4003], ["C", 0.1667, 0.6667, 0.3857], ["C", 0.3333, 0.0, 0.3857], ["C", 0.1667, 0.1667, 0.3857], ["C", 0.3333, 0.5, 0.3857], ["C", 0.5, 0.8333, 0.3857], ["C", 0.5, 0.3333, 0.3857], ["C", 0.6667, 0.6667, 0.3857], ["C", 0.8333, 0.0, 0.3857], ["C", 0.6667, 0.1667, 0.3857], ["C", 0.8333, 0.5, 0.3857], ["C", 0.0, 0.8333, 0.3857], ["C", 0.0, 0.3333, 0.3857], ["H", 0.1667, 0.6667, 0.361], ["H", 0.3333, 0.0, 0.361], ["H", 0.1667, 0.1667, 0.361], ["H", 0.3333, 0.5, 0.361], ["H", 0.5, 0.8333, 0.361], ["H", 0.5, 0.3333, 0.361], ["H", 0.6667, 0.6667, 0.361], ["H", 0.8333, 0.0, 0.361], ["H", 0.6667, 0.1667, 0.361], ["H", 0.8333, 0.5, 0.361], ["H", 0.0, 0.8333, 0.361], ["H", 0.0, 0.3333, 0.361], ["Si", 0.005, 0.5034, 0.9986], ["Si", 0.1647, 0.8334, 0.001], ["Si", 0.9977, 0.0016, 0.9992], ["Si", 0.1672, 0.3313, 0.9996], ["Si", 0.3337, 0.6659, 1.0], ["Si", 0.3329, 0.1633, 0.0017], ["Si", 0.4985, 0.497, 0.0011], ["Si", 0.6638, 0.8304, 0.9991], ["Si", 0.5008, 0.9999, 0.0003], ["Si", 0.67, 0.3347, 0.9989], ["Si", 0.8331, 0.668, 0.0004], ["Si", 0.8338, 0.17, 0.9989], ["C", 0.1681, 0.6676, 0.0141], ["C", 0.3335, 0.9983, 0.0153], ["C", 0.1664, 0.1656, 0.0146], ["C", 0.3322, 0.4988, 0.0146], ["C", 0.4994, 0.8327, 0.0142], ["C", 0.5014, 0.3318, 0.0141], ["C", 0.6652, 0.665, 0.0146], ["C", 0.8304, 0.0003, 0.0133], ["C", 0.6673, 0.1673, 0.0139], ["C", 0.8365, 0.5015, 0.0136], ["C", 0.9992, 0.8355, 0.0143], ["C", 0.0017, 0.3347, 0.0136], ["Si", 0.1668, 0.6665, 0.058], ["Si", 0.3333, 0.9995, 0.0585], ["Si", 0.1662, 0.1663, 0.0581], ["Si", 0.3327, 0.4997, 0.0581], ["Si", 0.4998, 0.8331, 0.0579], ["Si", 0.5007, 0.3331, 0.0581], ["Si", 0.6663, 0.6664, 0.0581], ["Si", 0.8324, 1.0, 0.0575], ["Si", 0.667, 0.1667, 0.0578], ["Si", 0.8341, 0.5001, 0.0576], ["Si", 0.9998, 0.8341, 0.058], ["Si", 0.0003, 0.3336, 0.0576], ["C", 0.1667, 0.5, 0.0726], ["C", 0.3333, 0.8333, 0.0726], ["C", 0.1667, 1.0, 0.0726], ["C", 0.3333, 0.3333, 0.0726], ["C", 0.5, 0.6667, 0.0726], ["C", 0.5, 0.1667, 0.0726], ["C", 0.6667, 0.5, 0.0726], ["C", 0.8333, 0.8333, 0.0726], ["C", 0.6667, 1.0, 0.0726], ["C", 0.8333, 0.3333, 0.0726], ["C", 0.0, 0.6667, 0.0726], ["C", 0.0, 0.1667, 0.0726], ["Si", 0.1667, 0.5, 0.1163], ["Si", 0.3333, 0.8333, 0.1163], ["Si", 0.1667, 1.0, 0.1163], ["Si", 0.3333, 0.3333, 0.1163], ["Si", 0.5, 0.6667, 0.1163], ["Si", 0.5, 0.1667, 0.1163], ["Si", 0.6667, 0.5, 0.1163], ["Si", 0.8333, 0.8333, 0.1163], ["Si", 0.6667, 1.0, 0.1163], ["Si", 0.8333, 0.3333, 0.1163], ["Si", 0.0, 0.6667, 0.1163], ["Si", 0.0, 0.1667, 0.1163], ["C", 0.1667, 0.6667, 0.1309], ["C", 0.3333, 0.0, 0.1309], ["C", 0.1667, 0.1667, 0.1309], ["C", 0.3333, 0.5, 0.1309], ["C", 0.5, 0.8333, 0.1309], ["C", 0.5, 0.3333, 0.1309], ["C", 0.6667, 0.6667, 0.1309], ["C", 0.8333, 0.0, 0.1309], ["C", 0.6667, 0.1667, 0.1309], ["C", 0.8333, 0.5, 0.1309], ["C", 0.0, 0.8333, 0.1309], ["C", 0.0, 0.3333, 0.1309], ["Si", 0.1667, 0.6667, 0.1745], ["Si", 0.3333, 0.0, 0.1745], ["Si", 0.1667, 0.1667, 0.1745], ["Si", 0.3333, 0.5, 0.1745], ["Si", 0.5, 0.8333, 0.1745], ["Si", 0.5, 0.3333, 0.1745], ["Si", 0.6667, 0.6667, 0.1745], ["Si", 0.8333, 0.0, 0.1745], ["Si", 0.6667, 0.1667, 0.1745], ["Si", 0.8333, 0.5, 0.1745], ["Si", 0.0, 0.8333, 0.1745], ["Si", 0.0, 0.3333, 0.1745], ["C", 1.0, 0.5, 0.1889], ["C", 0.1667, 0.8333, 0.1889], ["C", 0.0, 0.0, 0.1889], ["C", 0.1667, 0.3333, 0.1889], ["C", 0.3333, 0.6667, 0.1889], ["C", 0.3333, 0.1667, 0.1889], ["C", 0.5, 0.5, 0.1889], ["C", 0.6667, 0.8333, 0.1889], ["C", 0.5, 1.0, 0.1889], ["C", 0.6667, 0.3333, 0.1889], ["C", 0.8333, 0.6667, 0.1889], ["C", 0.8333, 0.1667, 0.1889], ["Si", 1.0, 0.5, 0.2326], ["Si", 0.1667, 0.8333, 0.2326], ["Si", 0.0, 0.0, 0.2326], ["Si", 0.1667, 0.3333, 0.2326], ["Si", 0.3333, 0.6667, 0.2326], ["Si", 0.3333, 0.1667, 0.2326], ["Si", 0.5, 0.5, 0.2326], ["Si", 0.6667, 0.8333, 0.2326], ["Si", 0.5, 1.0, 0.2326], ["Si", 0.6667, 0.3333, 0.2326], ["Si", 0.8333, 0.6667, 0.2326], ["Si", 0.8333, 0.1667, 0.2326], ["C", 0.1667, 0.6667, 0.2472], ["C", 0.3333, 0.0, 0.2472], ["C", 0.1667, 0.1667, 0.2472], ["C", 0.3333, 0.5, 0.2472], ["C", 0.5, 0.8333, 0.2472], ["C", 0.5, 0.3333, 0.2472], ["C", 0.6667, 0.6667, 0.2472], ["C", 0.8333, 0.0, 0.2472], ["C", 0.6667, 0.1667, 0.2472], ["C", 0.8333, 0.5, 0.2472], ["C", 0.0, 0.8333, 0.2472], ["C", 0.0, 0.3333, 0.2472], ["H", 0.1667, 0.6667, 0.2719], ["H", 0.3333, 0.0, 0.2719], ["H", 0.1667, 0.1667, 0.2719], ["H", 0.3333, 0.5, 0.2719], ["H", 0.5, 0.8333, 0.2719], ["H", 0.5, 0.3333, 0.2719], ["H", 0.6667, 0.6667, 0.2719], ["H", 0.8333, 0.0, 0.2719], ["H", 0.6667, 0.1667, 0.2719], ["H", 0.8333, 0.5, 0.2719], ["H", 0.0, 0.8333, 0.2719], ["H", 0.0, 0.3333, 0.2719], ["Zr", 0.4795, 0.4065, 0.8159], ["O", 0.1661, 0.8378, 0.9631], ["Zr", 0.1905, 0.5691, 0.9228], ["O", 0.8781, 0.5511, 0.9087], ["O", 0.0008, 0.5118, 0.6722], ["O", 0.2126, 0.9121, 0.8549], ["Zr", 0.4033, 0.9576, 0.7665], ["O", 0.3626, 0.2997, 0.7239], ["O", 0.5049, 0.0323, 0.8688], ["O", 0.762, 0.9825, 0.8257], ["O", 0.0416, 0.6895, 0.7216], ["O", 0.3249, 0.641, 0.6705], ["O", 0.0216, 0.3645, 0.9123], ["O", 0.2971, 0.791, 0.9092], ["O", 0.3528, 0.5208, 0.9137], ["Zr", 0.8317, 0.5002, 0.7035], ["O", 0.3077, 0.2758, 0.7898], ["O", 0.4979, 0.6031, 0.7309], ["O", 0.8938, 0.4006, 0.735], ["O", 0.3371, 0.1627, 0.6692], ["Zr", 0.6972, 0.291, 0.7653], ["O", 0.3318, 0.1543, 0.9633], ["O", 0.9983, 0.9939, 0.6696], ["O", 0.991, 0.0164, 0.9616], ["O", 0.7538, 0.8055, 0.7764], ["Zr", 0.7071, 0.0488, 0.8669], ["O", 0.0177, 0.9882, 0.7303], ["Ga", 0.5123, 0.6545, 0.9414], ["O", 0.8033, 0.0239, 0.902], ["O", 0.4059, 0.2008, 0.8388], ["Ga", 0.1463, 0.0243, 0.8813], ["O", 0.1703, 0.3202, 0.9612], ["O", 0.6546, 0.8548, 0.6733], ["O", 0.9533, 0.2314, 0.8504], ["O", 0.8324, 0.6766, 0.9631], ["O", 0.1129, 0.2669, 0.7323], ["Zr", 0.5736, 0.8127, 0.8047], ["O", 0.8534, 0.2763, 0.7864], ["Zr", 0.9849, 0.147, 0.6964], ["O", 0.1921, 0.5948, 0.8697], ["O", 0.4846, 0.4871, 0.9629], ["O", 0.7186, 0.2474, 0.891], ["O", 0.218, 0.9786, 0.7842], ["O", 0.5273, 0.1385, 0.7879], ["O", 0.853, 0.6698, 0.6698], ["O", 0.8065, 0.0441, 0.7258], ["O", 0.8415, 0.1676, 0.6707], ["O", 0.5008, 0.3747, 0.9075], ["Zr", 0.8405, 0.7078, 0.919], ["O", 0.0063, 0.1239, 0.7819], ["O", 0.6504, 0.8149, 0.9616], ["Zr", 0.3235, 0.2956, 0.9333], ["O", 0.1499, 0.1909, 0.9042], ["O", 0.3215, 0.0497, 0.7319], ["Zr", 0.4783, 0.2096, 0.7032], ["O", 0.5198, 0.603, 0.798], ["Zr", 0.8339, 0.3671, 0.9291], ["Zr", 0.5949, 0.9515, 0.7076], ["O", 0.1565, 0.3191, 0.671], ["Ga", 0.8668, 0.9745, 0.7578], ["O", 0.0037, 0.883, 0.9036], ["Ga", 0.2424, 0.0423, 0.8229], ["Zr", 0.2068, 0.6832, 0.7017], ["Ga", 0.5035, 0.5215, 0.8814], ["O", 0.4931, 0.0001, 0.9623], ["Zr", 0.1492, 0.4172, 0.8471], ["O", 0.3837, 0.8374, 0.723], ["O", 0.3542, 0.4476, 0.8515], ["Zr", 0.6483, 0.6007, 0.7557], ["O", 0.845, 0.1905, 0.9605], ["O", 0.1612, 0.8308, 0.6711], ["O", 0.5375, 0.8207, 0.855], ["O", 0.3763, 0.8286, 0.8092], ["O", 0.5079, 0.0187, 0.6722], ["O", 0.6074, 0.4536, 0.8553], ["Zr", 0.9688, 0.1426, 0.9303], ["O", 0.3331, 0.1041, 0.9038], ["Zr", 0.5296, 0.2429, 0.8766], ["Zr", 0.995, 0.8286, 0.7007], ["O", 0.5971, 0.131, 0.7288], ["Zr", 0.328, 0.9574, 0.936], ["Zr", 0.2175, 0.1444, 0.7546], ["Zr", 0.0405, 0.3692, 0.7631], ["O", 0.6721, 0.3428, 0.6715], ["O", 0.0209, 0.5116, 0.9602], ["O", 0.0981, 0.0703, 0.842], ["O", 0.3374, 0.6585, 0.9614], ["O", 0.5729, 0.9096, 0.7653], ["O", 0.1981, 0.5299, 0.7292], ["Ga", 0.9592, 0.1006, 0.8232], ["O", 0.145, 0.4532, 0.8032], ["O", 0.6858, 0.3394, 0.9613], ["O", 0.6364, 0.6725, 0.9062], ["Zr", 0.3422, 0.8196, 0.8572], ["O", 0.8113, 0.6809, 0.7251], ["Zr", 0.3341, 0.4592, 0.7056], ["O", 0.6492, 0.4448, 0.7864], ["O", 0.6412, 0.3987, 0.7285], ["O", 0.4741, 0.482, 0.6712]]}, "definitions": "The barrier for holes is the channel's valence edge less the insulator's, and that for electrons is the insulator's conduction edge less the channel's. By our own rule, the glass's valence edge passes over one filled level for every 20 anions, which in oxides usually puts it 0.2 to 0.7 eV under the highest, and with nitrogen can put it further. Its conduction edge passes over up to as many empty levels that are spread over fewer than ten atoms.", "run_times": ["r²SCAN and HSE06 on the channel's crystal (8 atoms): 8 s on 16 vCPUs (Intel Xeon).", "melt, quench and vibrations of the glass with PET-MAD, 6 runs (116 atoms): 1,118 to 2,377 s each on 4 vCPUs (AMD EPYC, Intel Xeon).", "r²SCAN relaxation of the glass in the DFT code, 6 runs (116 atoms): 289 to 874 s each on 16 vCPUs (AMD EPYC, Intel Xeon).", "levels of the glass in the DFT code, once with HSE06 and twice with dielectric-dependent PBE0, 6 runs (116 atoms): 383 to 644 s each on 16 vCPUs (AMD EPYC, Intel Xeon).", "melt and quench of the insulator on the channel with PET-MAD, 10 runs (267 atoms): 562 to 1,664 s each on 16 vCPUs (AMD EPYC, Intel Xeon).", "r²SCAN relaxation of the stack in the DFT code, 10 runs (363 atoms): 187 to 596 s each on 16 vCPUs (AMD EPYC, Intel Xeon)."]}